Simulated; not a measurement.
{"formula": "YAgSeS", "space_group": "P2_1", "property": "piezoelectric response", "method": {"name": "r²SCAN, from the Berry phases and stresses of strained cells, the Born charges and the vibrations at Γ, at 0 K", "program": "dft", "known_error": "In our tests of r²SCAN on three crystals like wurtzite, d₃₃ was 2 to 20% from the measured one, and a soft crystal's coefficients, or those whose electrons' and atoms' parts largely cancel, can be much further off."}, "notes": ["The coefficients are the independent ones of one domain, in Voigt's notation, with x along a and y in the plane of a and b. e is for a held strain, and d for a free crystal. Both change sign in the inverted crystal.", "The remaining notes are on the crystal's structure and ground state.", "r²SCAN puts Cu's and Ag's filled d levels too high, so such a compound's gap is typically 0.6 to 1.1 eV too narrow, and can close."], "structure": {"cell": {"a": 4.185, "b": 6.666, "c": 6.667, "beta": 91.06}, "sites": [["Ag", "2a", 0.0009, 0, 0.2519], ["Y", "2a", 0.2267, 0.4922, 0.2648], ["Se", "2a", 0.2782, 0.1967, 0.9499], ["S", "2a", 0.261, 0.7945, 0.5489]], "relaxed_in": "r²SCAN", "starting_structure": "a calculated one from the Open Quantum Materials Database"}, "values": {"largest_longitudinal_e_C_per_m2": 0.2, "largest_longitudinal_d_pC_per_N": 2.3, "largest_shear_d_pC_per_N": 8.8, "size_of_hydrostatic_d_pC_per_N": 0.5, "largest_longitudinal_g_mV_m_per_N": 14.6, "largest_thickness_coupling_k2_percent": 0.2, "largest_shear_thickness_coupling_k2_percent": 0.8, "largest_clamped_film_e31f_C_per_m2": 0.38, "largest_harvesting_figure_GPa": 0.98, "e_C_per_m2": {"e14": 0.36, "e16": -0.01, "e21": -0.03, "e22": -0.04, "e23": 0.18, "e25": -0.08, "e34": 0.14, "e36": -0.07}, "d_pC_per_N": {"d14": 8.3, "d16": -0.5, "d21": -1.2, "d22": -1.3, "d23": 3.0, "d25": -2.3, "d34": 3.1, "d36": -2.4}, "elastic_constants_GPa": {"C11": 91.2, "C12": 47.2, "C13": 46.8, "C22": 102, "C23": 51.9, "C33": 100, "C44": 44.1, "C55": 30.5, "C66": 30.7, "C15": -1.8, "C25": -0.1, "C35": -3.0, "C46": 0.1}}, "ground_state": {"method": "r²SCAN", "program": "dft", "energy_above_hull_meV_per_atom": 20, "magnetic_order": "none"}, "notes_on_the_results": {"notes": ["The longitudinal e is largest in size along (x, y, z) = (0.29, 0.56, 0.78), at +0.20 C/m². Of that, +0.13 comes from the electrons with the atoms held, and +0.07 from the atoms' shifts, to which the vibration at 145 cm⁻¹ (50% Se and 45% Y, by kinetic energy) gives +0.10.", "A plate's most nearly longitudinal thickness vibration has a coupling k² of up to 0.2%, with the plate's normal along (x, y, z) = (0.34, 0.51, 0.79). Along it, the static permittivity with the cell held is 17.4, and the stiffness against stretching is 113 GPa. A shear thickness vibration's k² is up to 0.8%, with the normal along (x, y, z) = (0.57, 0.00, 0.82). Its motion is along (x, y, z) = (0.00, 1.00, 0.00), with an e of 0.22 C/m² in size and a stiffness at zero field of 39.8 GPa. The static permittivity along that normal is 17.3.", "In a film that its substrate holds in the plane, the transverse coefficient e₃₁,f, which is the charge on its faces for a stretch in the plane, is up to 0.38 C/m² in size, with the film's normal along (x, y, z) = (0.99, 0.08, 0.14). With that normal, e₃₁,f is +0.38 C/m² for a stretch along (x, y, z) = (−0.16, 0.69, 0.70), against −0.37 for one across that. Of the +0.38, +0.23 comes from the electrons with the atoms held, and +0.15 from the atoms' shifts, to which the vibration at 210 cm⁻¹ (79% S and 14% Y, by kinetic energy) gives +0.19. The harvesting figure e₃₁,f²/ε is up to 0.98 GPa, with the normal along (x, y, z) = (0.99, 0.09, 0.13), where the film's relative permittivity is 16.7.", "In size, the largest longitudinal d is 2.3 pC/N, along (x, y, z) = (0.18, 0.53, 0.83). The largest voltage coefficient g of a plate with electrodes on its faces, which is d over the free crystal's permittivity, both along its normal, is 14.6 mV m/N, along (x, y, z) = (0.18, 0.53, 0.83). The largest shear coefficient of any cut is 8.8 pC/N in size, with the field along (x, y, z) = (0.96, 0.00, 0.27), and the shear in the plane normal to the field. The hydrostatic coefficient, which is the polarisation that an equal pressure on all sides gives, is 0.5 pC/N in size. For a field along the polar axis, in whichever sense gives the larger result, the least of the three principal strain coefficients is −1.5 pC/N."]}, "run_times": {"this_property": ["r²SCAN DFPT Γ-point phonons, permittivity and Born charges with their ground state (8 atoms, 128 k-points, further k-points of its own for the field's response): 47 s on 16 vCPUs (AMD EPYC).", "r²SCAN single point with Berry-phase polarisation, 9 runs (8 atoms, 200 k-points): 19 to 34 s each on 4 vCPUs (AMD EPYC), summing to 4.0 min.", "Together these used 28 vCPU-minutes."]}}